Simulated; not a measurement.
{"formula": "Nb6MnRu", "space_group": "I4/mmm", "property": "magnetic ordering temperature, exchange couplings and magnons", "method": {"name": "r²SCAN linear response, with a classical Monte Carlo", "program": "The DFT code and UppASD 6.0.2"}, "notes": ["The spins are turned slightly, with all the electrons free to relax, and the energy is mapped on E = −Σ J e·e over pairs of unit vectors, so a positive J favours parallel spins.", "The Curie–Weiss temperature is much rougher than an ordering temperature, and can have the wrong sign where couplings compete.", "A coupling's neighbours are the number of such pairs that an atom of its first site has, on average.", "An element's sites are numbered as they come in the structure.", "The remaining notes are on the crystal's structure and ground state.", "r²SCAN can give a metal moments that are too large, or that the real one lacks, and can choose the wrong order."], "caution": "Some of these results are doubtful; see the notes after them.", "values": {"neel_temperature_K": 494, "mean_field_temperature_K": 605, "curie_weiss_temperature_K": 333, "model_keeps_the_order": true, "magnon_bandwidth_meV": 323, "fastest_magnon_speed_km_per_s": 74, "slowest_magnon_speed_km_per_s": 46, "mean_spins_with_what_they_induce_μB": {"Mn": 1.59}, "chief_couplings": [{"pair": "Mn–Mn", "distance_Å": 4.57, "neighbours": 4, "spins": "parallel", "J_meV": 1.6}, {"pair": "Mn–Mn", "distance_Å": 6.47, "neighbours": 4, "spins": "parallel", "J_meV": 26.1}, {"pair": "Mn–Mn", "distance_Å": 7.2, "neighbours": 8, "spins": "opposed", "J_meV": 0.7}, {"pair": "Mn–Mn", "distance_Å": 9.14, "neighbours": 4, "spins": "parallel", "J_meV": 1.8}, {"pair": "Mn–Mn", "distance_Å": 9.68, "neighbours": 16, "spins": "opposed", "J_meV": -2.1}, {"pair": "Mn–Mn", "distance_Å": 13.31, "neighbours": 16, "spins": "opposed", "J_meV": -0.6}]}, "structure": {"cell": {"a": 4.571, "c": 12.876}, "sites": [["Nb", "4e", 0, 0, 0.2468], ["Nb", "8g", 0, 0.5, 0.1219], ["Mn", "2a", 0, 0, 0], ["Ru", "2b", 0, 0, 0.5]], "relaxed_in": "r²SCAN", "starting_structure": "a calculated one from the Alexandria database"}, "ground_state": {"method": "r²SCAN", "program": "dft", "energy_above_hull_meV_per_atom": 55, "magnetic_order": "antiferromagnetic"}, "notes_on_the_results": {"notes": ["In this calculation it is a metal. The moments on Nb2 (0.35 μB) and Ru (0.14 μB) count as induced, and not as spins. Induced moments are by Hirshfeld's partitioning.", "All of one atom's couplings add up to: Mn +156 meV. In such a sum each counts as positive where it favours this order. The model fades them out between 12 and 24 Å, and each sum is of the faded ones, though the chief couplings are given whole. In the model, parallel spins lie 35 meV per spin above this order, with the structure held.", "In the model this order is stable against every small turn, so no spiral, canting or other order lies lower.", "The magnons are from linear spin-wave theory without anisotropy. The higher magnons would be broadened by the electrons' spin flips.", "The response is on a k-mesh of 432 points, with a smearing of 0.1 eV.", "A metal's distant couplings converge slowly. In our test on 142 metals of up to 16 atoms, by the force theorem, a k-mesh 1.5 times as fine, with the couplings faded out by 36 Å, changed the mean-field temperature by a median 1%. It changed those stiffnesses and magnon speeds that we would give as values by a median 3%, and one in ten by over 14%, and it reversed the order's stability against small turns in 9 of the metals."]}, "run_times": {"this_property": ["r²SCAN single point (16 atoms, 72 k-points, spin-polarised, light settings): 18 s on 4 vCPUs (AMD EPYC).", "r²SCAN single point with exchange couplings (16 atoms, 432 k-points, spin-polarised): 7.2 min on 16 vCPUs (Intel Xeon).", "UppASD, classical Heisenberg Monte Carlo temperature scan with the model's ground state and spin waves (2 spins and 434 couplings per cell, supercells of some thousands of spins): 5.9 min on 2 vCPUs (AMD EPYC).", "Together these used 2.1 vCPU-hours."]}}